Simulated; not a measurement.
{"formula": "SrCa3Rh", "space_group": "P-1", "property": "Bader charges", "method": {"name": "r²SCAN, with Bader's analysis of the density", "program": "our DFT code", "known_error": "In our tests on over 100 crystals, our DFT code's and VASP's mean charges of an element differed by 0.01 e in the median, and by about 0.3 e at most, in perchlorates, where our DFT code's match a calculation with all the electrons."}, "notes": ["Sites are numbered by element in the order of the structure's list, and are given only where an element's atoms differ by 0.05 e or more.", "A Bader charge is not an oxidation state: in a salt it's usually smaller, and in an alloy it also counts how the atoms share the space.", "Our own script averages the atoms' charges, and gives any maximum of the density on a bond between two like atoms of a non-metal or metalloid to those atoms.", "Electrons between the atoms, as in an electride, count as an atom's unless the density has a maximum there."], "structure": {"cell": {"a": 6.889, "b": 7.76, "c": 7.909, "alpha": 65.27, "beta": 78.32, "gamma": 69.99}, "sites": [["Sr", "2i", 0.4898, 0.2516, 0.711], ["Ca", "1a", 0, 0, 0], ["Ca", "1c", 0, 0.5, 0], ["Ca", "2i", 0.0399, 0.2652, 0.4876], ["Ca", "2i", 0.4507, 0.7196, 0.811], ["Rh", "2i", 0.2082, 0.5946, 0.2155]], "relaxed_in": "r²SCAN", "starting_structure": "a calculated one from the Alexandria database"}, "values": {"mean_charges_e": {"Sr": 1.0, "Ca": 0.8, "Rh": -3.4}, "charges_of_unlike_sites_e": {"Ca1": 0.94, "Ca2": 0.84, "Ca3": 0.94, "Ca4": 0.57}, "mean_basin_volumes_Å3": {"Sr": 30.3, "Ca": 28.4, "Rh": 64.6}}, "ground_state": {"method": "r²SCAN", "program": "our DFT code", "energy_above_hull_meV_per_atom": 37, "magnetic_order": "none"}, "run_times": {"this_property": ["Our DFT code, r²SCAN single point with Bader charges (10 atoms, 252 k-points): 24 s on 16 vCPUs (AMD EPYC)."]}}